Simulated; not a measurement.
{"formula": "YInSe3", "space_group": "R3m", "property": "band gap", "method": {"name": "HSE06, without phonons or spin–orbit coupling, but for the values that name the coupling", "program": "dft", "known_error": "In our tests on 150 semiconductors to which it gave 1 to 4 eV, HSE06 missed the measured gap by 0.3 eV on average, and was up to about 1 eV too narrow in ionic ones."}, "notes": ["The change that spin–orbit coupling makes to the gap is from HSE06 made self-consistent with it.", "In our tests on 16 gaps under 4 eV, HSE06 with the coupling was 0.2 eV narrower than measured on average, and it can be 1 eV narrower in an ionic crystal."], "values": {"band_gap_eV": 1.46, "gap_type": "direct", "valence_top_at": "Γ", "conduction_bottom_at": "Γ", "least_direct_gap_eV": 1.46, "band_gap_with_spin_orbit_eV": 1.31, "least_direct_gap_with_spin_orbit_eV": 1.31}, "structure": {"cell": {"a": 4.149, "c": 29.091}, "sites": [["Y", "3a", 0, 0, 0], ["In", "3a", 0, 0, 0.4783], ["Se", "3a", 0, 0, 0.3912], ["Se", "3a", 0, 0, 0.6185], ["Se", "3a", 0, 0, 0.8498]], "relaxed_in": "r²SCAN+rVV10", "starting_structure": "a calculated one from the Alexandria database"}, "ground_state": {"method": "r²SCAN+rVV10", "program": "dft", "energy_above_hull_meV_per_atom": 29, "band_gap_eV": 1.05, "magnetic_order": "none"}, "run_times": {"this_property": ["HSE06 single point with band energies (5 atoms, 121 k-points, bands at 1 k-point): 14 s on 16 vCPUs (AMD EPYC).", "r²SCAN+SOC single point with band energies (5 atoms, 49 k-points, with a search for the band edges over many further k-points): 6 s on 16 vCPUs (AMD EPYC).", "HSE06+SOC single point with band energies (5 atoms, 121 k-points, bands at 1 k-point): 2.1 min on 16 vCPUs (AMD EPYC).", "r²SCAN single point, 2 runs (5 atoms): 5 s (100 k-points) and 9 s (338 k-points) on 4 vCPUs (AMD EPYC).", "r²SCAN single point with band energies, 2 runs (5 atoms, 100 k-points): 6 s (bands at 3 k-points) and 10 s (bands at 59 k-points) on 4 vCPUs (AMD EPYC).", "Together these used 40 vCPU-minutes."]}}